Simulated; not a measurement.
{"formula": "CdS", "space_group": "F-43m", "property": "point defect", "of": {"defect": "S on Cd's site"}, "method": {"name": "r²SCAN supercell at one k-point, searched from several starting structures in PBEsol, corrected for its size, and set against HSE06's band edges, with the energies of the states that are stable or nearly so from a larger supercell of 128 atoms", "program": "VASP 6.6.1, with our DFT code for the band edges and the permittivity, and pydefect 0.10.1 for the correction", "known_error": "This sort of defect wasn't checked systematically, but donors' levels deeper than 0.1 eV were 0.4 eV from measured ones on average, and anion vacancies' 0.6 eV; formation energies were 0.5 eV off for Schottky and Frenkel pairs, nearly all in halides, and a like calculation of neutral oxygen vacancies was 0.8 eV off; those tests had no larger supercell."}, "notes": ["The remaining notes are on the crystal's structure and ground state.", "The gap in r²SCAN is typically 20 to 30% too narrow, by our tests."], "caution": "Some of these results are doubtful; see the notes after them.", "structure": {"cell": {"a": 5.878}, "sites": [["Cd", "4a", 0, 0, 0], ["S", "4c", 0.25, 0.25, 0.25]], "relaxed_in": "r²SCAN", "starting_structure": "a measured one from the Crystallography Open Database"}, "values": {"host_band_gap_eV": 2.11, "stable_charges": [2, 1, 0], "further_charges_may_be_stable": true, "transition_levels": [{"charges": "+2/+1", "above_valence_band_eV": 0.24, "below_conduction_band_eV": 1.87}, {"charges": "+1/0", "above_valence_band_eV": 0.83, "below_conduction_band_eV": 1.27}], "formation_energy_with_fermi_level_at_valence_band_top_eV": {"+2": 1.1, "+1": 1.34, "0": 2.17}, "formation_energy_with_fermi_level_in_mid_gap_eV": 2.17, "growth_for_these_energies": {"favours_the_defect": "most", "chemical_potentials_from_elements_at_0_K_eV": {"S": 0.0, "Cd": -1.61}, "in_equilibrium_with": ["elemental S"]}, "opposite_growth": {"chemical_potentials_from_elements_at_0_K_eV": {"S": -1.61, "Cd": 0.0}, "in_equilibrium_with": ["elemental Cd"], "adds_to_formation_energy_eV": 3.23}, "unpaired_electrons": {"+2": 0, "+1": 1, "0": 0}, "capture_of_a_carrier": {"charge_before": 1, "captures": "electron", "zero_phonon_line_eV": 1.27, "relaxation_energy_eV": 0.53, "mean_phonon_energy_meV": 19, "huang_rhys_factor": null, "classical_barrier_to_nonradiative_capture_eV": 0.26, "emission_peak_if_radiative_eV": 0.74, "emission_width_at_300_K_eV": 0.4}}, "ground_state": {"method": "r²SCAN", "program": "our DFT code", "energy_above_hull_meV_per_atom": 0, "magnetic_order": "none"}, "notes_on_the_results": {"notes": ["Charges from +4 to 0 were calculated, in a supercell of 54 atoms whose images lie 12.5 Å apart. There, at one mean-value k-point, away from Γ, VASP relaxed 16 defect structures with PBEsol, and then, with r²SCAN, the best at each charge that the defect held. A relaxation stops, often at its first step in the second functional, once it is predicted to gain under 4 meV more in the first or 8 meV in the second, and that gain is counted. One that runs out of steps may have up to 50 meV left. The size correction (after Kumagai and Oba) uses a static permittivity of 9.1.", "Aligned by the mean electrostatic potential, HSE06's valence-band top lies 0.38 eV below r²SCAN's, and its conduction-band bottom 0.20 eV above r²SCAN's, whose gap is 1.53 eV with the supercell's settings. Unless it is said below, a deep level stays put while those edges move, so its depth changes by that edge's shift.", "With r²SCAN, VASP also relaxed the states that are stable or nearly so in a larger supercell, of 128 atoms whose images lie 16.6 Å apart, and corrected them likewise. That changed their energies by +0.13 eV at +2, +0.08 eV at +1 and +0.07 eV at 0. The results include those changes, while the structures, the relaxation that follows a capture and any other state's energy are the first cell's. Counting from the valence-band top, the first cell alone gave (+2/+1) at 0.29 eV; (+1/0) at 0.84 eV.", "At a charge of +2, it has 4 S at 2.00 to 2.73 Å, where Cd had 4 S at 2.55 Å. At a charge of +1, with one unpaired electron and 74% of the atoms' spin on three S, it has 2 S at 2.05 to 2.11 Å, where Cd had 4 S at 2.55 Å, and lies 0.5 Å off the site. At a charge of 0, it has 3 S at 2.18 to 2.49 Å, where Cd had 4 S at 2.55 Å, and lies 0.9 Å off the site.", "At a charge of +1 the defect can capture an electron from the conduction-band bottom, which frees 1.27 eV. The atoms then move, by 11.5 amu^½ Å in mass-weighted distance, and give 0.53 eV to phonons, so the emission peaks at 0.74 eV. Of that relaxation, 0.12 eV is the correction for the cell's size, mostly for the ions' polarisation beyond it. The motion and its forces are only those within the cell. By the forces that set off that motion, the phonons' mean energy is 19 meV, and so the Huang–Rhys factor is 27. That makes the band 0.24 eV wide at half its height in the cold, and 0.40 eV at 300 K. The two states' parabolas cross 0.26 eV up, which is the classical barrier to capture without light. Any error in HSE06's gap passes into these energies. Stiff modes rule the phonons' mean energy, and far softer ones the atoms' motion, so that Huang–Rhys factor can't be trusted. In our tests in GaN, this method's emission peaks were 0.15 to 0.9 eV too low.", "No run was made at a negative charge, since the search stops where PBEsol shows no level of the defect's own for more electrons, so such a state isn't ruled out. That near the valence-band top, and at so high a charge, (+2/+1) may not lie in the gap at all, given the error of the correction for the cell's size.", "The level (+2/+1) lies inside r²SCAN's own valence band, and would leave the gap if it moved with that edge to HSE06's. Places off the site weren't searched at a charge of +4, and so small an ion may lie lower at one. Only the nearest neighbours are listed, so longer bonds may be left out.", "Another form of this crystal is 3 meV per atom lower, so this one may be unstable to a distortion that this supercell can't hold."]}, "run_times": {"this_property": ["Our DFT code, r²SCAN single point (2 atoms, 6×6×6 k-mesh): 3 s on 4 vCPUs (AMD EPYC).", "Our DFT code, HSE06 single point (2 atoms, 6×6×6 k-mesh): 4 s on 16 vCPUs (AMD EPYC).", "Our DFT code, r²SCAN single point with band energies (2 atoms, 7×7×7 k-mesh, bands at 4 k-points): 4 s on 4 vCPUs (AMD EPYC).", "Our DFT code, r²SCAN DFPT Γ-point phonons, permittivity and Born charges with their ground state (2 atoms, 7×7×7 k-mesh, 9×9×9 k-mesh for the density and further k-points of its own for the field's response): 11 s on 4 vCPUs (AMD EPYC).", "pydefect, finite-size charge corrections, 16 runs: 2 to 3 s each on 4 vCPUs (AMD EPYC), summing to 34 s.", "Its runs, timed or not, include those on the perfect crystal, and any on an element, but not those behind its hull of competing phases."]}}